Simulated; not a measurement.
{"formula": "C24H16N2", "space_group": "Cm", "property": "spin–orbit splittings at the band edges", "method": {"name": "r²SCAN with spin–orbit coupling", "program": "dft", "known_error": "In our tests on 11 semiconductors with no atom heavier than tellurium, r²SCAN's split-off energies were typically 5% under the measured ones (in Carrier and Wei, arXiv:cond-mat/0403409), while its gaps are usually too narrow, and its spin splittings have had only one test against measurement (Sakano et al., arXiv:1205.3005)."}, "notes": ["The bands, and so the gap, were made self-consistent with spin–orbit coupling, with no atom moved.", "Coordinates of k are in the reciprocal axes of the conventional cell.", "The remaining notes are on the crystal's structure and ground state.", "In a crystal of molecules, the gap in r²SCAN+rVV10 was typically 35 to 45% narrower than by G₀W₀ in our tests."], "structure": {"cell": {"a": 8.63, "b": 24.317, "c": 3.8, "beta": 103.31}, "sites": [["C", "2a", 0, 0, 0], ["C", "2a", 0.2946, 0, 0.8251], ["C", "4b", 0.0171, 0.3322, 0.874], ["C", "4b", 0.0636, 0.4201, 0.1904], ["C", "4b", 0.0732, 0.0495, 0.9565], ["C", "4b", 0.1794, 0.3192, 0.0114], ["C", "4b", 0.2206, 0.4063, 0.3192], ["C", "4b", 0.2218, 0.0501, 0.8691], ["C", "4b", 0.2525, 0.1893, 0.5461], ["C", "4b", 0.2798, 0.3557, 0.2271], ["C", "4b", 0.2935, 0.1037, 0.8116], ["C", "4b", 0.4089, 0.2045, 0.659], ["C", "4b", 0.458, 0.1157, 0.9578], ["H", "2a", 0.4062, 0, 0.7404], ["H", "2a", 0.8856, 0, 0.0729], ["H", "4b", 0.0183, 0.4581, 0.2739], ["H", "4b", 0.0182, 0.0883, 0.9957], ["H", "4b", 0.1663, 0.217, 0.3825], ["H", "4b", 0.2232, 0.2798, 0.941], ["H", "4b", 0.2996, 0.4341, 0.4993], ["H", "4b", 0.4048, 0.3462, 0.3336], ["H", "4b", 0.449, 0.2444, 0.588], ["N", "4b", 0.1947, 0.1401, 0.6195]], "relaxed_in": "r²SCAN+rVV10", "starting_structure": "a measured one from the Crystallography Open Database"}, "values": {"r²SCAN_gap_without_the_coupling_eV": 3.06, "r²SCAN_gap_with_the_coupling_eV": 3.06, "valence_top_at": "near k = (0.06, 0, 0.28)", "conduction_bottom_at": "zone-boundary point k = (0, 0, 0.5)", "valence_spin_splitting_meV": 0, "conduction_spin_splitting_meV": 0, "conduction_spin_splitting_coefficient_α_eV_Å": "under 0.05"}, "ground_state": {"method": "r²SCAN+rVV10", "program": "dft", "energy_above_hull_meV_per_atom": 182, "magnetic_order": "none"}, "notes_on_the_results": {"notes": ["Without the coupling, neither edge is a threefold level that lies clear of the other bands, so no split-off energy is given.", "Spins at the valence edge: the band's two branches lie within 1 meV of each other. The edge is a valley away from the k-points at which time reversal makes them meet, so it has no linear coefficient.", "Spins at the conduction edge: the band's two branches lie within 1 meV of each other. Near the zone-boundary point k = (0, 0, 0.5) they have no splitting that is linear in k, or one with a coefficient under 0.05 eV Å."]}, "run_times": {"this_property": ["r²SCAN single point, 2 runs (42 atoms): 10 s (36 k-points) and 10 s (112 k-points) on 16 vCPUs.", "r²SCAN single point with band energies, 2 runs (42 atoms, 36 k-points): 21 s (bands at 53 k-points) and 33 s (bands at 94 k-points) on 16 vCPUs (Intel Xeon).", "r²SCAN+SOC single point with band energies (42 atoms, 36 k-points, with a search for the band edges over many further k-points): 2.9 min on 16 vCPUs (Intel Xeon).", "Together these used 66 vCPU-minutes."]}}